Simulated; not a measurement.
{"material": "amorphous Hf₉₁Zr₉ oxynitride with 47% N", "family": "amorphous high-κ oxides", "design": {"base": "Hf", "second": "Zr", "second_percent": 9, "third": null, "third_percent": 0, "fourth": null, "fourth_percent": 0, "nitrogen": 47}, "nominal_atomic_percent": {"Hf": 34.74, "N": 29.06, "O": 32.77, "Zr": 3.44}, "method": "One cell of this glass, which learned potentials quenched from the melt and DFT then relaxed. One cell's values scatter about the glass's. Springs kept the hot anions from pairing. So fast a quench leaves more disorder than a real glass has, and the composition may really crystallise or unmix. VASP then calculated the cells in r²SCAN+rVV10 at one k-point, without spin. A cell counts as relaxed if no force is over 0.15 eV/Å. A learned potential proposes how the ions follow a strain or a field, and directions in which it slides are pinned. That can leave one cell's modulus a fifth too high. The moduli are Voigt's averages, an upper bound. Neighbours are counted within 1.32 times the cation's usual distance to its three nearest anions, and their means are over the cations. The mean bond length averages each kind of bond's median. The formation energy is from the elements' crystals and molecules, whose runs had their own cutoff and k-meshes, with no correction. The electrons' responses are plain r²SCAN's. The spectrum is of independent electrons on a finer mesh, with the empty bands raised by HSE06's shift. Tauc's line is fitted where α is 30,000 to 200,000 per cm, and no gap is given where it ends well below the cells' lowest transitions. The index is at 633 nm, from ε∞ in a finite field, with that spectrum's dispersion.", "check_against_measurements": {"summary": "Against measurements on dense films and bulk glasses of oxides and oxynitrides, this method's mean error, and its root-mean-square error in a change, were: density 1% low and 5% (45 cases); Young's modulus 18% low and 21% (29 cases); index 1% high and 3% (34 cases); dielectric constant κ 3% low and 37% (76 cases); Tauc gap 13% low and 23% (31 cases, and 1 with no value). Over amorphous materials of all sorts, they were 1% high and 2% for 50 bond lengths, and 1% high and 13% for 53 coordination numbers. No formation energy or thermal conductivity was compared.", "properties": {"density": {"bar": "met", "least_change_taken_as_resolved": "12%"}, "Young's modulus": {"bar": "missed, with an error in a change of 21% (23% among films), against a bar of 11% and 64% for predicting no change", "least_change_taken_as_resolved": "26%"}, "refractive index": {"bar": "missed, with an error in a change of 4.1% among films, against a bar of 3.5% and 19% for predicting no change", "least_change_taken_as_resolved": "7%"}, "dielectric constant κ": {"bar": "missed, with an error in a change of 37% (45% among films), against a bar of 15% and 90% for predicting no change", "least_change_taken_as_resolved": "57%"}, "Tauc gap": {"bar": "missed, with an error in a change of 23%, against a bar of 9% and 39% for predicting no change", "least_change_taken_as_resolved": "26%"}, "mean bond length": {"bar": "missed, with an error in a change of 2.7% among films, against a bar of 2% and 22% for predicting no change", "least_change_taken_as_resolved": "4%"}, "mean coordination number": {"bar": "missed, with an error in a change of 13% (15% among films), against a bar of 10% and 69% for predicting no change", "least_change_taken_as_resolved": "17%"}}}, "atoms_in_the_cell": {"Hf": 35, "N": 30, "O": 33, "Zr": 4}, "density_g_per_cm3": 9.743, "youngs_modulus_gpa": 180.336, "mean_coordination": 6.077, "mean_bond_length_angstrom": 2.146, "formation_energy_ev_per_atom": -2.763, "static_dielectric_constant": 23.809, "refractive_index": 2.479, "tauc_gap_ev": 3.486, "bulk_modulus_gpa": 160.857, "shear_modulus_gpa": 68.665, "electronic_dielectric_constant": 5.793, "hse06_gap_between_levels_at_gamma_ev": 3.782, "failures": [], "structure_from_the_learned_potential": {"cubic_cell_side_angstrom": 10.898, "positions_angstrom": {"Hf": [[7.841, 0.768, 5.983], [3.183, 2.861, 5.953], [1.045, 10.373, 4.948], [1.378, 7.396, 9.343], [8.856, 3.887, 2.314], [0.107, 2.489, 6.354], [10.695, 4.818, 8.349], [2.513, 1.892, 2.904], [4.202, 8.075, 8.296], [3.143, 8.127, 3.474], [8.204, 3.199, 8.689], [6.808, 8.442, 5.657], [4.491, 6.18, 5.791], [2.756, 0.078, 8.076], [5.257, 2.055, 8.76], [6.496, 3.844, 6.012], [9.844, 1.081, 3.068], [7.287, 1.348, 0.516], [1.514, 9.895, 1.484], [2.646, 2.069, 10.655], [9.711, 8.685, 7.555], [3.096, 4.862, 8.492], [7.65, 9.207, 2.291], [10.466, 1.189, 9.881], [8.258, 6.348, 0.394], [9.816, 9.188, 10.784], [4.766, 7.34, 0.488], [3.152, 4.907, 2.998], [4.561, 10.462, 0.478], [10.862, 7.163, 2.448], [5.425, 4.206, 0.447], [4.456, 10.889, 5.465], [1.209, 5.938, 5.94], [9.025, 5.724, 5.486], [7.345, 6.401, 8.34]], "N": [[1.229, 5.288, 9.769], [0.121, 6.741, 7.596], [2.918, 0.606, 1.266], [3.617, 8.774, 1.459], [9.782, 1.253, 5.166], [6.353, 10.552, 4.846], [8.287, 7.908, 9.455], [7.013, 2.099, 7.417], [1.165, 8.775, 3.194], [10.551, 4.478, 6.015], [3.997, 3.495, 9.791], [7.81, 9.812, 7.042], [10.114, 2.64, 8.152], [8.087, 1.923, 2.355], [1.833, 1.023, 6.163], [9.183, 7.965, 1.453], [9.934, 5.421, 1.35], [1.815, 3.924, 7.188], [7.197, 4.869, 1.498], [4.137, 1.599, 4.159], [6.072, 10.715, 1.842], [10.78, 10.837, 0.663], [2.748, 6.357, 4.523], [7.978, 4.709, 7.207], [5.847, 7.414, 7.303], [3.91, 0.714, 9.632], [2.698, 3.423, 1.546], [4.604, 5.737, 1.748], [4.629, 4.199, 6.884], [3.0, 6.64, 7.286]], "O": [[1.408, 1.024, 9.118], [8.874, 2.243, 10.534], [6.955, 2.313, 4.816], [3.005, 9.699, 4.75], [8.937, 5.146, 9.56], [6.61, 3.102, 10.019], [1.001, 0.544, 3.189], [6.595, 5.9, 5.346], [8.019, 10.184, 0.353], [4.262, 1.406, 7.03], [9.239, 10.575, 9.068], [3.503, 6.79, 9.852], [6.585, 7.517, 1.456], [9.054, 10.183, 3.25], [8.455, 7.363, 6.57], [1.628, 5.966, 2.066], [7.577, 7.774, 3.868], [0.703, 2.706, 10.731], [6.212, 5.941, 10.064], [4.335, 9.769, 7.168], [4.928, 4.666, 4.153], [5.005, 7.815, 4.512], [8.184, 4.735, 3.965], [0.031, 8.85, 9.118], [5.57, 2.397, 1.378], [2.49, 9.118, 8.845], [5.323, 8.917, 9.985], [2.187, 3.487, 4.296], [0.824, 8.132, 0.449], [10.6, 6.605, 4.437], [10.695, 2.96, 2.429], [0.017, 9.343, 6.191], [6.335, 0.548, 9.764]], "Zr": [[0.791, 4.432, 0.86], [6.404, 6.009, 3.151], [7.265, 9.737, 9.089], [6.058, 1.397, 3.215]]}}, "structure_relaxed_by_dft": {"cubic_cell_side_angstrom": 10.882, "positions_angstrom": {"Hf": [[7.917, 0.746, 5.919], [3.16, 2.851, 5.964], [0.828, 10.553, 5.02], [1.395, 7.416, 9.389], [8.835, 3.841, 2.351], [0.088, 2.536, 6.282], [10.723, 4.793, 8.384], [2.601, 1.85, 2.895], [4.218, 8.064, 8.323], [3.087, 8.192, 3.562], [8.172, 3.188, 8.623], [6.805, 8.412, 5.663], [4.479, 6.204, 5.81], [2.756, 0.054, 8.06], [5.217, 2.103, 8.678], [6.479, 3.813, 5.935], [9.921, 0.936, 2.648], [7.237, 1.37, 0.453], [1.519, 9.884, 1.508], [2.617, 2.061, 10.616], [9.738, 8.693, 7.582], [3.1, 4.884, 8.513], [7.59, 9.167, 2.283], [10.422, 1.21, 9.8], [8.24, 6.308, 0.391], [9.774, 9.169, 10.78], [4.73, 7.33, 0.535], [3.129, 4.899, 3.01], [4.555, 10.448, 0.449], [10.825, 7.157, 2.457], [5.393, 4.192, 0.418], [4.474, 10.825, 5.444], [1.161, 6.014, 5.96], [8.956, 5.747, 5.465], [7.356, 6.39, 8.331]], "N": [[1.272, 5.303, 9.786], [0.136, 6.737, 7.693], [2.916, 0.597, 1.222], [3.603, 8.768, 1.515], [9.954, 1.078, 5.128], [6.392, 10.537, 4.809], [8.319, 7.894, 9.452], [6.992, 2.085, 7.332], [1.124, 8.76, 3.181], [10.509, 4.546, 6.038], [3.98, 3.492, 9.778], [7.835, 9.802, 7.025], [10.076, 2.59, 8.09], [8.109, 1.876, 2.276], [1.778, 1.105, 6.228], [9.142, 7.933, 1.444], [9.894, 5.392, 1.371], [1.792, 3.964, 7.192], [7.189, 4.8, 1.502], [4.213, 1.631, 4.19], [6.059, 10.69, 1.802], [10.662, 0.003, 0.774], [2.751, 6.359, 4.551], [7.925, 4.697, 7.16], [5.866, 7.413, 7.329], [3.914, 0.748, 9.573], [2.702, 3.402, 1.542], [4.608, 5.697, 1.771], [4.635, 4.163, 6.916], [3.006, 6.67, 7.298]], "O": [[1.401, 0.892, 9.198], [8.844, 2.246, 10.477], [7.097, 2.306, 4.749], [2.907, 9.865, 4.677], [8.931, 5.113, 9.523], [6.585, 3.087, 9.963], [1.068, 0.533, 3.133], [6.562, 5.962, 5.334], [7.972, 10.154, 0.31], [4.234, 1.365, 6.988], [9.245, 10.549, 9.036], [3.523, 6.752, 9.874], [6.569, 7.467, 1.459], [8.994, 10.162, 3.23], [8.463, 7.362, 6.585], [1.6, 5.931, 2.098], [7.527, 7.734, 3.853], [0.683, 2.759, 10.596], [6.23, 5.906, 10.051], [4.306, 9.727, 7.158], [4.923, 4.661, 4.185], [4.914, 7.976, 4.682], [8.113, 4.681, 3.999], [0.071, 8.889, 9.15], [5.56, 2.376, 1.357], [2.548, 9.116, 8.957], [5.331, 8.877, 10.013], [2.181, 3.437, 4.274], [0.796, 8.146, 0.489], [10.551, 6.625, 4.45], [10.683, 2.918, 2.338], [0.209, 9.229, 6.284], [6.3, 0.543, 9.695]], "Zr": [[0.776, 4.416, 0.877], [6.389, 5.946, 3.12], [7.243, 9.726, 9.068], [6.106, 1.36, 3.211]]}}, "run_times": ["melt and quench on the learned potential PET-MAD-S 1.6 (with VASP's single points, to correct its pressure), 6 runs (97 to 102 atoms): 5,215 to 10,758 s each on 4 vCPUs (AMD EPYC).", "r²SCAN+rVV10 relaxation in VASP, 6 runs (97 to 102 atoms): 355 to 1,666 s each on 16 vCPUs (AMD EPYC, Intel Xeon).", "r²SCAN response to a field in VASP, 4 runs (97 to 102 atoms): 1,143 to 2,655 s each on 16 vCPUs (AMD EPYC, Intel Xeon).", "r²SCAN+rVV10 force constants in VASP, 4 runs (97 to 102 atoms): 353 to 906 s each on 16 vCPUs (AMD EPYC, Intel Xeon).", "r²SCAN+rVV10 elastic constants in VASP, with no result, 2 runs: 1,196 to 1,283 s each on 16 vCPUs (AMD EPYC).", "HSE06 levels in VASP, 4 runs (97 to 102 atoms): 167 to 248 s each on 16 vCPUs (AMD EPYC, Intel Xeon).", "r²SCAN optical spectrum in VASP, 4 runs (97 to 102 atoms): 358 to 947 s each on 16 vCPUs (AMD EPYC, Intel Xeon).", "r²SCAN+rVV10 elastic constants in VASP, 4 runs (97 to 102 atoms): 510 to 1,602 s each on 16 vCPUs (AMD EPYC, Intel Xeon)."]}